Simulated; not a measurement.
{"fragment": "MoO2(CH3C(O)CHC(CH2)O)(acac)", "formula": "MoC10H13O6", "abbreviations": {"acac": "acetylacetonate, C5H7O2"}, "face": "Mo(111)", "about": "Part of a network of reactions for the thermal atomic layer deposition of Mo on itself. The slab was cut from the crystal at rev-vdW-DF2's lattice (a = 3.149 Å), and is 9.7 Å thick, with its lowest 50% of atoms held. In rev-vdW-DF2 its surface energy is 8% above that of the lowest face that was tried, (110). In rev-vdW-DF2's tests of this slab with Cl, CO and an adatom, a finer k-mesh than the energies' moved an energy of adsorption by up to 0.03 eV (1.5%), a wider cell (where the site was the same) by 0.010 eV (0.6%), and more held layers by 0.06 eV (3.7%), where the percentages are of those energies' mean size.", "method": "Plane-wave PAW DFT. rev-vdW-DF2 made the structures and vibrations, from starts that learned potentials proposed, and r²SCAN+rVV10, optB88-vdW and RPBE are single points on those structures. optB88-vdW is close kin to rev-vdW-DF2, so their agreement shows little, and RPBE has no dispersion, so it binds large fragments too weakly. A star marks what is adsorbed. Each fragment is alone in its cell on a clean face, where a film that grows is crowded and rough. Energies are electronic, with no zero-point energy unless they say so. The slab is Mo108, with its lowest 54 atoms held, in a cell of 1.55 nm² by 27.5 Å, with a dipole correction. Its k-mesh is 2×2 shifted for structures and 2×2 shifted for energies, which are extrapolated from a Gaussian smearing of 0.2 eV. Each energy had a search for lower electronic states. rev-vdW-DF2's also tested for a magnet, and the other methods have spin only where it found one. Free molecules and solids were relaxed in rev-vdW-DF2 too, in cells and meshes of their own, and each method has one cutoff for them and the slab. Atoms count as bonded within 1.22 times the sum of their covalent radii plus 0.1 Å, and hollows of different stacking aren't told apart. Wavenumbers are with the slab held still, so by the reduced mass the stretch of a bond to one of its atoms is too low, by up to about half where that atom is much the lighter.", "search": "The learned potential PET-MAD relaxed 112 starts, which were made by docking it at random sites. It then tried 96 changes to the lowest. Another learned potential relaxed 144 more starts. DFT relaxed 4 of the proposed structures. Its state came from none of those searches' starts, but from a second search or a saddle's descent.", "known_errors": ["Against 9 binding energies of H, O and small molecules on Ru, Rh and Ir, derived from measurements, the mean absolute error was 0.33 eV (29% of the mean size) in rev-vdW-DF2, 0.49 (43%) in r²SCAN+rVV10, 0.33 (29%) in optB88-vdW and 0.29 (25%) in RPBE. In rev-vdW-DF2, all of them were too strong. RPBE's error is mostly that of NH₃ and two alkanes, which it binds too weakly or not at all. In rev-vdW-DF2, 7 differences between them of over 0.2 eV (0.61 on average) were 25% off, and 100% had the right sign. So rev-vdW-DF2 missed our pass mark (0.2 eV and 25%, with differences under 50% off and 85% right in sign). Trends between faces are barely tested. No measured case had a halogen, a precursor or a large ligand, or was on Mo or a compound.", "In all 26 whole reactions that were checked against tabulated enthalpies (of metal halides, carbonyls and RuO₄), all four methods put the way from the gaseous precursor to the film too far uphill, by a mean 1.6 to 1.9 eV a molecule (47% to 57% of the mean size). Their spread doesn't show this error, and how it's shared among the steps is unknown.", "A random 75 early fragments were searched again, about three times as hard and from another seed. In rev-vdW-DF2 that found a state over 0.1 eV lower (3% of a mean formation energy) in 6 of them, by at most 0.8 eV. The larger ones among them had had about 50 to 65 starts on PET-MAD, where later ones have 112."], "first_starts_that_became_something_else_on_PET-MAD": {"MoO2(acac)* + CH3C(O)CHC(CH2)O*": 8, "MoO2(CH3C(O)CHC(CH2)O)* + acac*": 8, "MoO2(CH3C(O)CC(CH2)O)(acac)* + H*": 2, "MoO(CH3C(O)CHC(CH2)O)(acac)* + O*": 2}, "formation_energy_eV": {"reaction": "Mo(solid) + 10 CH4(g) + 6 H2O(g) → MoO2(CH3C(O)CHC(CH2)O)(acac)* + 19.5 H2(g)", "rev-vdW-DF2": 2.59, "r²SCAN+rVV10": 3.21, "optB88-vdW": 2.23, "RPBE": 8.75, "range": "6.52 eV, 155% of their mean size (0.98 eV without RPBE)", "signs": "agree"}, "in_rev-vdW-DF2": {"bonded": "Mo to 7 Mo; C to 2 Mo (×2); C to 1 Mo (×6); O to 1 Mo (×3); H to 1 Mo; O to 2 Mo (×3)", "bonds_to_the_slab_Å": {"Mo1–Mo(s)": [2.61, 2.68, 2.8, 3.02, 3.02, 3.17, 3.27], "C2–Mo(s)": [2.33, 2.42], "C5–Mo(s)": [2.33], "O6–Mo(s)": [2.13], "C7–Mo(s)": [2.54], "C9–Mo(s)": [2.25], "C10–Mo(s)": [2.52], "H12–Mo(s)": [2.1], "O14–Mo(s)": [2.14, 2.18], "C19–Mo(s)": [2.22], "O20–Mo(s)": [2.11], "C21–Mo(s)": [2.35], "C23–Mo(s)": [2.44, 2.46], "O28–Mo(s)": [1.95], "O29–Mo(s)": [2.07, 2.11], "O30–Mo(s)": [2.06, 2.11]}, "own_bonds_Å": {"C2–C5": 1.46, "Mo1–O6": 2.17, "C5–O6": 1.39, "C5–C7": 1.41, "C7–C9": 1.48, "C9–C10": 1.51, "C10–H12": 1.16, "C9–O14": 1.42, "C15–C19": 1.49, "Mo1–O20": 2.15, "C19–O20": 1.4, "C19–C21": 1.43, "C21–C23": 1.47, "C23–C24": 1.52, "C23–O28": 1.39, "Mo1–O29": 2.01, "Mo1–O30": 1.99}, "bader_charge_e": -4.24, "bader_charges_e": {"Mo1": 1.25, "C2": -0.35, "C5": 0.38, "O6": -1.08, "C7": -0.13, "C9": 0.3, "C10": -0.05, "O14": -1.1, "C15": 0.01, "C19": 0.37, "O20": -1.08, "C21": -0.2, "C23": 0.32, "C24": 0.0, "O28": -1.03, "O29": -1.06, "O30": -1.06}, "work_function_eV": {"clean": 4.27, "with_it": 3.97}, "d_band_centre_of_the_bonded_atoms_when_clean_eV": -0.16, "largest_move_of_a_slab_atom_Å": 0.2, "wavenumbers_cm-1": "78 97 103 122 131 151 165 180 189 198 209 217 218 237 239 261 264 272 300 301 307 326 335 343 363 386 387 391 409 421 425 429 457 474 496 499 530 544 550 570 586 606 629 695 706 783 791 829 830 915 921 969 978 984 1001 1004 1027 1043 1066 1147 1150 1169 1192 1283 1292 1323 1334 1336 1362 1383 1391 1394 1408 1417 1425 1432 1503 2387 2774 2809 2886 2908 2937 2941 2974 3007 3018 3021 3054 3071", "poses_and_their_eV_above_it_on_the_structures_mesh": [["Mo to 7 Mo; C to 2 Mo (×2); C to 1 Mo (×6); O to 1 Mo (×3); H to 1 Mo; O to 2 Mo (×3)", 0.0], ["Mo to 7 Mo; C to 1 Mo (×5); O to 2 Mo (×4); C to 2 Mo (×2); O to 1 Mo (×2)", 0.11], ["Mo to 7 Mo; C to 2 Mo (×2); C to 1 Mo (×5); O to 1 Mo (×2); O to 2 Mo (×4); H to 1 Mo", 0.37]], "structure_Å": "Mo1 0.00 0.00 1.12; C2 2.91 -1.80 1.63; H3 3.79 -2.28 2.10; H4 2.85 -0.81 2.08; C5 1.70 -2.58 1.87; O6 0.49 -1.91 2.02; C7 1.60 -3.99 1.89; H8 0.72 -4.40 2.40; C9 2.69 -4.95 1.62; C10 2.78 -6.17 2.51; H11 3.67 -6.13 3.16; H12 2.95 -7.16 1.95; H13 1.88 -6.31 3.12; O14 3.97 -4.47 1.27; C15 1.53 3.35 2.65; H16 1.73 3.50 3.72; H17 1.88 4.26 2.13; H18 0.45 3.21 2.51; C19 2.27 2.15 2.15; O20 1.67 0.89 2.13; C21 3.68 2.05 1.90; H22 4.12 1.08 2.15; C23 4.69 3.11 1.75; C24 6.04 2.76 2.36; H25 6.30 1.68 2.23; H26 6.85 3.37 1.93; H27 6.01 2.92 3.45; O28 4.33 4.42 2.04; O29 -1.91 -0.61 1.27; O30 -0.70 1.86 1.25; Mo(s) 0.08 -0.18 -1.49; Mo(s) -2.22 -1.50 -0.58; Mo(s) 2.36 -1.47 -0.62; Mo(s) 0.07 2.47 -0.61; Mo(s) 0.15 -2.86 0.14; Mo(s) -2.21 1.11 0.07; Mo(s) 2.37 1.15 0.16; Mo(s) 4.49 -2.77 0.08; Mo(s) 2.24 -6.53 0.07; Mo(s) 4.54 -5.31 -0.66; Mo(s) 4.55 2.47 -0.63; Mo(s) 4.49 4.97 0.18"}, "run_times": ["a search for a fragment's poses with the learned potential PET-MAD (138 atoms): 1,839 s on 16 vCPUs (AMD EPYC).", "relaxations with a learned potential, and not DFT (138 atoms): 44 s on one shared H100.", "rev-vdW-DF2 relaxation of a slab, 5 runs (108 to 138 atoms): 110 to 1,756 s each on 16 vCPUs (AMD EPYC, Intel Xeon).", "rev-vdW-DF2 single point on a slab, with a search for lower electronic states, 3 runs (108 to 138 atoms): 54 to 772 s each on 16 vCPUs (AMD EPYC).", "r²SCAN+rVV10 single point on a slab, with a search for lower electronic states, 2 runs (108 to 138 atoms): 330 to 378 s each on 16 vCPUs (AMD EPYC, Intel Xeon).", "optB88-vdW single point on a slab, with a search for lower electronic states, 2 runs (108 to 138 atoms): 64 to 310 s each on 16 vCPUs (AMD EPYC, Intel Xeon).", "RPBE single point on a slab, with a search for lower electronic states, 2 runs (108 to 138 atoms): 70 to 226 s each on 16 vCPUs (AMD EPYC, Intel Xeon).", "rev-vdW-DF2 force constants of an adsorbate by finite differences in the DFT code, 5 runs (138 atoms): 2,103 to 5,112 s each on 16 vCPUs (AMD EPYC, Intel Xeon)."]}